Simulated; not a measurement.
{"formula": "La2TiZnAs2O2", "space_group": "P-4m2", "property": "band gap", "method": {"name": "HSE06, without phonons or spin–orbit coupling", "program": "dft", "known_error": "In our tests HSE06 left no gap in two magnets that are measured to have one of about 1 eV or more."}, "notes": ["The calculation keeps the crystal's symmetry, so it could miss a gap that needs orbitals or charges to order, or atoms to pair."], "caution": "The crystal's structure or ground state is in some doubt; see the notes after the results.", "values": {"band_gap_eV": 0.0, "sizes_of_the_largest_moments_within_atomic_spheres_μB": {"Ti": 1.03}}, "structure": {"cell": {"a": 4.093, "c": 9.235}, "sites": [["La", "2g", 0, 0.5, 0.3687], ["Ti", "1a", 0, 0, 0], ["Zn", "1b", 0.5, 0.5, 0], ["As", "2g", 0, 0.5, 0.832], ["O", "1c", 0.5, 0.5, 0.5], ["O", "1d", 0, 0, 0.5]], "relaxed_in": "r²SCAN", "starting_structure": "a calculated one from the Open Quantum Materials Database"}, "ground_state": {"method": "r²SCAN", "program": "dft", "energy_above_hull_meV_per_atom": 94, "band_gap_eV": 0.0, "magnetic_order": "antiferromagnetic"}, "notes_on_the_results": {"notes": ["The remaining notes are on the crystal's structure and ground state.", "DFT often gives a metal weak moments that the real one lacks, so this one's may not be real.", "In its magnetic order, a distortion shifts atoms by up to 0.01 Å, which is averaged out in the structure that is given."]}, "run_times": {"this_property": ["HSE06 single point with band energies (16 atoms, 60 k-points, bands at 11 k-points, spin-polarised): 2.0 min on 16 vCPUs (AMD EPYC).", "PBEsol+U single point (16 atoms, 12 k-points, spin-polarised): 20 s on 4 vCPUs (AMD EPYC).", "PBEsol+U search for the lowest filling of the orbitals (16 atoms, 12 k-points, spin-polarised, light settings): 86 s on 4 vCPUs (AMD EPYC).", "PBEsol+U single point (16 atoms, 12 k-points, spin-polarised): 12 s on 4 vCPUs (AMD EPYC).", "HSE06 single point (16 atoms, 60 k-points, spin-polarised): 87 s on 16 vCPUs (AMD EPYC).", "Together these used 63 vCPU-minutes."]}}